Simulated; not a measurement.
{"material": "amorphous TiO₂ on GaSb", "family": "amorphous insulators on silicon, germanium and other cubic channels", "design": {"channel": "GaSb", "host": "Ti", "guest": null, "share": 0.5, "nitrogen": 0}, "what": "one periodic stack of amorphous TiO₂ and GaSb(001), with two interfaces", "formula": "Ga48Ti52O116Sb40", "method": "A stack is periodic, with two abrupt interfaces on GaSb(001), and has no native oxide, interlayer, hydrogen or fixed charge. Both of the channel's faces end in Ga. The insulator has just enough extra anions to take the electrons of the faces' cut bonds. The insulator was melted and quenched between the faces by the learned potential PET-MAD, with every mass set to 25 u, under restraints that keep the channel whole, its back bonds free of anions, the anions apart and the film unpolarised. Then r²SCAN relaxed it for up to about eight steps at one k-point, with the channel's inner planes held, and lined up the two sides by the potentials at their atoms. The insulator's edges are medians over 6 cells of the glass alone, which PET-MAD quenched and r²SCAN relaxed. They are from PBE0 with 1/ε∞ of exact exchange, in one snapshot of PET-MAD's zero-point and 300 K vibrations. The channel's edges are HSE06's at r²SCAN's lattice, with the valence edge raised as spin–orbit coupling raises r²SCAN's. The code is our DFT code, but for the channel's lattice and spin–orbit shift and the glass's ε∞, which are VASP's.", "check_against_measurements": {"summary": "This method failed its check, against internal photoemission from one group on 12 channels and photoemission from seven groups on silicon. Between channels, a change in the insulator's conduction edge over the channel's valence edge was 0.68 eV off (root mean square), where 0.5 was allowed and predicting no change gives 0.70. A change of insulator was 0.69 eV off for electrons, against 0.64, and 0.87 for holes, against 0.92. Without silica, both were about twice as far off as predicting no change. Against internal photoemission, the conduction edges of insulators other than silica lay 0.5 eV too low on silicon, on average, and 0.5 eV too high on germanium. Barriers for holes were 0.7 eV too high on average, and Al₂O₃'s and HfO₂'s on silicon 0.9 to 2.3 eV too high. Nine of the alloy channels weren't compared, SiGe among them. The channel's gap, which the barrier for electrons subtracts, is unchecked, as are the density, the permittivity and the bonds.", "properties": {}}, "caveats": ["The potential feels no long-range field, and it sets where the ions near the interface end up, and so the interface's dipole. Melting eight pairs again in r²SCAN moved their mean barriers by up to 0.7 eV, and the standard errors leave that out.", "A stack has a gap if r²SCAN gives it over 0.3 eV at its one k-point. The others are averaged in, and the mean is unsound if they are the majority.", "By our own rule, a cell is partly crystallised if its cations' strongest Bragg peak is over half a perfect crystal's. Glassy ones have 0.15 to 0.4 of it, and some lie between.", "The hybrid's gaps of these glasses can miss those of real films by about 2 eV either way. Silica's is 9.9 eV against a measured 8.9 (Afanas'ev and Stesmans, 2000)."], "this_stack": {"electron_barrier_ev": 0.938, "hole_barrier_ev": 3.207, "r2scan_gap_at_one_k_point_ev": 1.024}, "mean_of_all_stacks": {"electron_barrier_ev": 0.767, "hole_barrier_ev": 3.377, "percent_with_a_gap": 100.0}, "partly_crystallised": false, "strongest_bragg_peak_of_the_cations": 0.237, "mean_atom_of_the_channel_faces": {"bonds_to_insulator_anions": 1.938, "bonds_to_insulator_cations": 0.188, "bonds_along_the_face": 0.0, "share_with_under_four_bonds": 0.062}, "largest_force_left_ev_angstrom": 0.053, "quench_ps": 14.1, "structure_from_learned_potential": {"lattice_angstrom": [[12.272, 0.0, 0.0], [0.0, 12.272, 0.0], [0.0, 0.0, 33.167]], "sites_fractional": [["Ga", 0.021, 0.024, 0.4675], ["Ga", 0.2309, 0.2039, 0.468], ["Ga", 0.023, 0.5231, 0.4568], ["Ga", 0.2227, 0.7277, 0.4645], ["Ga", 0.5405, 0.0493, 0.4695], ["Ga", 0.7502, 0.2333, 0.4639], ["Ga", 0.5575, 0.551, 0.4513], ["Ga", 0.7425, 0.7398, 0.4601], ["Sb", 0.1375, 0.3679, 0.4209], ["Sb", 0.3842, 0.1263, 0.4195], ["Sb", 0.1206, 0.8749, 0.4192], ["Sb", 0.376, 0.6297, 0.419], ["Sb", 0.6368, 0.3747, 0.4169], ["Sb", 0.8831, 0.124, 0.4174], ["Sb", 0.6269, 0.8882, 0.4207], ["Sb", 0.8798, 0.6301, 0.4131], ["Ga", 0.0056, 0.2557, 0.3717], ["Ga", 0.254, 0.9994, 0.3731], ["Ga", 0.0034, 0.7549, 0.3692], ["Ga", 0.253, 0.497, 0.3721], ["Ga", 0.5004, 0.2536, 0.3714], ["Ga", 0.7519, 0.0003, 0.3712], ["Ga", 0.5028, 0.7601, 0.3726], ["Ga", 0.7553, 0.502, 0.3693], ["Sb", 0.125, 0.125, 0.3238], ["Sb", 0.375, 0.375, 0.3238], ["Sb", 0.125, 0.625, 0.3238], ["Sb", 0.375, 0.875, 0.3238], ["Sb", 0.625, 0.125, 0.3238], ["Sb", 0.875, 0.375, 0.3238], ["Sb", 0.625, 0.625, 0.3238], ["Sb", 0.875, 0.875, 0.3238], ["Ga", 0.0, 0.0, 0.2775], ["Ga", 0.25, 0.25, 0.2775], ["Ga", 0.0, 0.5, 0.2775], ["Ga", 0.25, 0.75, 0.2775], ["Ga", 0.5, 0.0, 0.2775], ["Ga", 0.75, 0.25, 0.2775], ["Ga", 0.5, 0.5, 0.2775], ["Ga", 0.75, 0.75, 0.2775], ["Sb", 0.125, 0.375, 0.2313], ["Sb", 0.375, 0.125, 0.2313], ["Sb", 0.125, 0.875, 0.2313], ["Sb", 0.375, 0.625, 0.2313], ["Sb", 0.625, 0.375, 0.2313], ["Sb", 0.875, 0.125, 0.2313], ["Sb", 0.625, 0.875, 0.2313], ["Sb", 0.875, 0.625, 0.2313], ["Ga", 0.0, 0.25, 0.185], ["Ga", 0.25, 0.0, 0.185], ["Ga", 0.0, 0.75, 0.185], ["Ga", 0.25, 0.5, 0.185], ["Ga", 0.5, 0.25, 0.185], ["Ga", 0.75, 0.0, 0.185], ["Ga", 0.5, 0.75, 0.185], ["Ga", 0.75, 0.5, 0.185], ["Sb", 0.125, 0.125, 0.1388], ["Sb", 0.375, 0.375, 0.1388], ["Sb", 0.125, 0.625, 0.1388], ["Sb", 0.375, 0.875, 0.1388], ["Sb", 0.625, 0.125, 0.1388], ["Sb", 0.875, 0.375, 0.1388], ["Sb", 0.625, 0.625, 0.1388], ["Sb", 0.875, 0.875, 0.1388], ["Ga", 0.0029, 0.9977, 0.0914], ["Ga", 0.2431, 0.2489, 0.0884], ["Ga", 0.0007, 0.4998, 0.0895], ["Ga", 0.25, 0.7475, 0.0952], ["Ga", 0.4983, 0.0028, 0.0875], ["Ga", 0.7501, 0.2476, 0.0947], ["Ga", 0.5066, 0.4927, 0.0935], ["Ga", 0.7453, 0.7534, 0.0892], ["Sb", 0.1168, 0.3726, 0.0379], ["Sb", 0.3551, 0.1148, 0.0387], ["Sb", 0.1171, 0.8516, 0.0477], ["Sb", 0.3767, 0.6218, 0.0519], ["Sb", 0.6072, 0.3447, 0.0491], ["Sb", 0.876, 0.1317, 0.0489], ["Sb", 0.6285, 0.8824, 0.0384], ["Sb", 0.8628, 0.6156, 0.0432], ["Ga", 0.9346, 0.2838, 0.9948], ["Ga", 0.2414, 0.9548, 0.9961], ["Ga", 0.0168, 0.7061, 0.9973], ["Ga", 0.2885, 0.472, 0.003], ["Ga", 0.4644, 0.2551, 0.9912], ["Ga", 0.7698, 0.0167, 0.9946], ["Ga", 0.4627, 0.772, 0.0032], ["Ga", 0.7262, 0.4738, 0.0068], ["Ti", 0.9148, 0.7183, 0.663], ["O", 0.1135, 0.2187, 0.7449], ["Ti", 0.6341, 0.4336, 0.7801], ["O", 0.1684, 0.6304, 0.824], ["Ti", 0.5843, 0.8737, 0.7807], ["O", 0.8633, 0.9478, 0.8216], ["O", 0.1143, 0.6197, 0.4853], ["O", 0.1247, 0.9677, 0.9614], ["Ti", 0.8411, 0.2089, 0.6397], ["O", 0.8309, 0.8115, 0.4958], ["O", 0.8312, 0.4607, 0.5699], ["O", 0.7849, 0.1419, 0.8968], ["O", 0.7055, 0.9534, 0.7572], ["O", 0.638, 0.1561, 0.4888], ["O", 0.0301, 0.4274, 0.5722], ["O", 0.621, 0.395, 0.5532], ["O", 0.7715, 0.2669, 0.6898], ["O", 0.6488, 0.4725, 0.6437], ["O", 0.9302, 0.5781, 0.852], ["O", 0.687, 0.4545, 0.8707], ["Ti", 0.7736, 0.4091, 0.9192], ["Ti", 0.3048, 0.9832, 0.8087], ["Ti", 0.3432, 0.4467, 0.6958], ["O", 0.5933, 0.1538, 0.7283], ["Ti", 0.3779, 0.3189, 0.8129], ["O", 0.075, 0.667, 0.8907], ["O", 0.0918, 0.8765, 0.8868], ["Ti", 0.2772, 0.2183, 0.5705], ["O", 0.6429, 0.9634, 0.9191], ["O", 0.5181, 0.1982, 0.5532], ["O", 0.2679, 0.7319, 0.9076], ["O", 0.9858, 0.2249, 0.6625], ["O", 0.155, 0.4821, 0.893], ["O", 0.3115, 0.5499, 0.9548], ["O", 0.0544, 0.0385, 0.6922], ["O", 0.7667, 0.7607, 0.7853], ["O", 0.7125, 0.2608, 0.5988], ["O", 0.0039, 0.0255, 0.6149], ["O", 0.4782, 0.7987, 0.876], ["Ti", 0.7114, 0.2315, 0.7416], ["O", 0.788, 0.2852, 0.515], ["Ti", 0.4802, 0.536, 0.9526], ["O", 0.2835, 0.8412, 0.8335], ["O", 0.9692, 0.0292, 0.8919], ["O", 0.2154, 0.005, 0.6451], ["Ti", 0.9019, 0.8664, 0.5372], ["O", 0.0104, 0.2403, 0.52], ["O", 0.5497, 0.0993, 0.874], ["O", 0.144, 0.0921, 0.4808], ["O", 0.23, 0.3757, 0.7183], ["O", 0.6318, 0.3744, 0.7269], ["Ti", 0.9424, 0.9568, 0.6604], ["O", 0.8406, 0.3956, 0.6402], ["O", 0.0475, 0.2145, 0.8652], ["Ti", 0.7393, 0.8693, 0.7083], ["Ti", 0.7865, 0.6282, 0.7534], ["O", 0.6447, 0.6384, 0.4783], ["O", 0.4834, 0.4841, 0.9031], ["O", 0.5825, 0.8087, 0.7261], ["O", 0.3542, 0.861, 0.9773], ["Ti", 0.2875, 0.5906, 0.7813], ["O", 0.7934, 0.7222, 0.7059], ["O", 0.4382, 0.3354, 0.687], ["Ti", 0.9262, 0.3633, 0.5344], ["O", 0.2409, 0.0152, 0.7604], ["Ti", 0.183, 0.166, 0.8562], ["O", 0.8175, 0.0714, 0.6471], ["O", 0.8868, 0.9663, 0.9666], ["O", 0.6841, 0.1233, 0.9728], ["O", 0.4718, 0.1813, 0.9427], ["O", 0.6393, 0.3026, 0.9136], ["O", 0.7156, 0.6889, 0.8583], ["O", 0.3467, 0.0957, 0.8383], ["Ti", 0.1103, 0.0718, 0.7438], ["O", 0.4287, 0.2835, 0.8661], ["Ti", 0.6992, 0.907, 0.6161], ["O", 0.873, 0.3378, 0.8954], ["O", 0.0139, 0.8277, 0.6573], ["O", 0.7014, 0.3059, 0.7904], ["Ti", 0.7094, 0.4155, 0.5988], ["Ti", 0.1881, 0.5966, 0.9268], ["O", 0.3733, 0.6164, 0.8318], ["O", 0.9273, 0.6196, 0.769], ["Ti", 0.5547, 0.9483, 0.8797], ["O", 0.421, 0.4023, 0.985], ["O", 0.0602, 0.8261, 0.8165], ["O", 0.6202, 0.5176, 0.969], ["O", 0.4159, 0.2454, 0.769], ["O", 0.4082, 0.9692, 0.9073], ["O", 0.2934, 0.4342, 0.7932], ["O", 0.073, 0.4299, 0.8077], ["Ti", 0.3857, 0.8089, 0.921], ["O", 0.368, 0.0991, 0.5959], ["O", 0.9105, 0.6255, 0.6198], ["O", 0.1527, 0.0287, 0.8353], ["O", 0.9099, 0.2095, 0.5858], ["Ti", 0.9407, 0.4817, 0.6124], ["O", 0.9415, 0.4502, 0.4938], ["Ti", 0.4942, 0.0586, 0.564], ["Ti", 0.9258, 0.6814, 0.9043], ["Ti", 0.5306, 0.812, 0.6659], ["O", 0.3598, 0.7186, 0.7669], ["O", 0.2392, 0.7633, 0.5185], ["Ti", 0.3553, 0.0281, 0.6478], ["O", 0.749, 0.5235, 0.7986], ["O", 0.2868, 0.5015, 0.6489], ["O", 0.8209, 0.3819, 0.9755], ["O", 0.5186, 0.4102, 0.8166], ["O", 0.0311, 0.401, 0.7305], ["O", 0.6113, 0.7891, 0.6194], ["Ti", 0.0049, 0.134, 0.5567], ["Ti", 0.7747, 0.8175, 0.8351], ["O", 0.6474, 0.9003, 0.8347], ["O", 0.6415, 0.9305, 0.6721], ["O", 0.6071, 0.0116, 0.5934], ["O", 0.2582, 0.1647, 0.9039], ["Ti", 0.1102, 0.1109, 0.6425], ["O", 0.9636, 0.0059, 0.5218], ["Ti", 0.6557, 0.1357, 0.9195], ["O", 0.8183, 0.8555, 0.6525], ["O", 0.4832, 0.9938, 0.5162], ["Ti", 0.7777, 0.5622, 0.8522], ["O", 0.1905, 0.2295, 0.6604], ["O", 0.4725, 0.7, 0.9519], ["O", 0.0093, 0.0233, 0.7791], ["Ti", 0.1905, 0.4694, 0.6094], ["O", 0.1042, 0.6039, 0.9713], ["O", 0.0145, 0.7713, 0.5485], ["Ti", 0.4015, 0.1268, 0.8975], ["Ti", 0.0251, 0.5526, 0.7364], ["O", 0.5466, 0.7331, 0.7953], ["Ti", 0.4975, 0.6632, 0.7383], ["Ti", 0.089, 0.3184, 0.6855], ["Ti", 0.1303, 0.6834, 0.5384], ["O", 0.8264, 0.5612, 0.9156], ["O", 0.175, 0.5937, 0.5796], ["O", 0.4186, 0.8966, 0.6499], ["O", 0.8137, 0.5085, 0.7157], ["O", 0.4522, 0.9275, 0.7956], ["O", 0.2257, 0.2622, 0.8146], ["O", 0.2899, 0.2285, 0.5186], ["O", 0.3902, 0.1064, 0.6918], ["Ti", 0.733, 0.4207, 0.6862], ["O", 0.6178, 0.5797, 0.7465], ["O", 0.3964, 0.5373, 0.7366], ["Ti", 0.0776, 0.5317, 0.8486], ["O", 0.1427, 0.1562, 0.5826], ["O", 0.1677, 0.5783, 0.7484], ["O", 0.8012, 0.8904, 0.5749], ["Ti", 0.1526, 0.7737, 0.8535], ["O", 0.4779, 0.6822, 0.6836], ["Ti", 0.002, 0.9308, 0.9354], ["Ti", 0.9326, 0.1851, 0.9003], ["Ti", 0.55, 0.3757, 0.8758], ["O", 0.8761, 0.9398, 0.7175], ["Ti", 0.1584, 0.3553, 0.7723], ["Ti", 0.8546, 0.0069, 0.7681], ["Ti", 0.654, 0.2561, 0.5453], ["Ti", 0.4608, 0.2143, 0.7177], ["O", 0.2649, 0.3571, 0.5863], ["O", 0.9752, 0.2084, 0.9504], ["O", 0.8246, 0.1444, 0.7594], ["O", 0.0036, 0.6299, 0.6916], ["O", 0.8833, 0.7981, 0.8773], ["O", 0.073, 0.4338, 0.6467], ["Ti", 0.4155, 0.7486, 0.8239], ["O", 0.9661, 0.7688, 0.9496], ["Ti", 0.0161, 0.9532, 0.8412]]}, "structure_after_r2scan": {"lattice_angstrom": [[12.272, 0.0, 0.0], [0.0, 12.272, 0.0], [0.0, 0.0, 33.167]], "sites_fractional": [["Ga", 0.0236, 0.0263, 0.467], ["Ga", 0.2317, 0.207, 0.4664], ["Ga", 0.0235, 0.5201, 0.4562], ["Ga", 0.2232, 0.7265, 0.4625], ["Ga", 0.5419, 0.0514, 0.468], ["Ga", 0.75, 0.2356, 0.4633], ["Ga", 0.5576, 0.5508, 0.4528], ["Ga", 0.7435, 0.7403, 0.4594], ["Sb", 0.1384, 0.3686, 0.4201], ["Sb", 0.3858, 0.128, 0.4189], ["Sb", 0.1193, 0.8743, 0.4192], ["Sb", 0.3779, 0.6289, 0.419], ["Sb", 0.6368, 0.3765, 0.4174], ["Sb", 0.8837, 0.1254, 0.4179], ["Sb", 0.6289, 0.8896, 0.4207], ["Sb", 0.8802, 0.6289, 0.4135], ["Ga", 0.0054, 0.2558, 0.3714], ["Ga", 0.2541, 0.9992, 0.3731], ["Ga", 0.0026, 0.7543, 0.369], ["Ga", 0.2543, 0.4979, 0.3715], ["Ga", 0.5014, 0.2549, 0.3709], ["Ga", 0.7535, 0.0016, 0.3709], ["Ga", 0.5036, 0.7611, 0.3724], ["Ga", 0.7555, 0.5022, 0.3692], ["Sb", 0.125, 0.125, 0.3238], ["Sb", 0.375, 0.375, 0.3238], ["Sb", 0.125, 0.625, 0.3238], ["Sb", 0.375, 0.875, 0.3238], ["Sb", 0.625, 0.125, 0.3238], ["Sb", 0.875, 0.375, 0.3238], ["Sb", 0.625, 0.625, 0.3238], ["Sb", 0.875, 0.875, 0.3238], ["Ga", 0.0, 0.0, 0.2775], ["Ga", 0.25, 0.25, 0.2775], ["Ga", 0.0, 0.5, 0.2775], ["Ga", 0.25, 0.75, 0.2775], ["Ga", 0.5, 0.0, 0.2775], ["Ga", 0.75, 0.25, 0.2775], ["Ga", 0.5, 0.5, 0.2775], ["Ga", 0.75, 0.75, 0.2775], ["Sb", 0.125, 0.375, 0.2313], ["Sb", 0.375, 0.125, 0.2313], ["Sb", 0.125, 0.875, 0.2313], ["Sb", 0.375, 0.625, 0.2313], ["Sb", 0.625, 0.375, 0.2313], ["Sb", 0.875, 0.125, 0.2313], ["Sb", 0.625, 0.875, 0.2313], ["Sb", 0.875, 0.625, 0.2313], ["Ga", 0.0, 0.25, 0.185], ["Ga", 0.25, 0.0, 0.185], ["Ga", 0.0, 0.75, 0.185], ["Ga", 0.25, 0.5, 0.185], ["Ga", 0.5, 0.25, 0.185], ["Ga", 0.75, 0.0, 0.185], ["Ga", 0.5, 0.75, 0.185], ["Ga", 0.75, 0.5, 0.185], ["Sb", 0.125, 0.125, 0.1388], ["Sb", 0.375, 0.375, 0.1388], ["Sb", 0.125, 0.625, 0.1388], ["Sb", 0.375, 0.875, 0.1388], ["Sb", 0.625, 0.125, 0.1388], ["Sb", 0.875, 0.375, 0.1388], ["Sb", 0.625, 0.625, 0.1388], ["Sb", 0.875, 0.875, 0.1388], ["Ga", 0.0024, 0.999, 0.0917], ["Ga", 0.2418, 0.2489, 0.088], ["Ga", 1.0, 0.5008, 0.0896], ["Ga", 0.2488, 0.7484, 0.095], ["Ga", 0.4977, 0.004, 0.0876], ["Ga", 0.7504, 0.2468, 0.0947], ["Ga", 0.5061, 0.4935, 0.0936], ["Ga", 0.7443, 0.7548, 0.0894], ["Sb", 0.1152, 0.3747, 0.037], ["Sb", 0.3556, 0.1166, 0.0381], ["Sb", 0.1155, 0.8533, 0.0473], ["Sb", 0.3768, 0.6231, 0.0513], ["Sb", 0.608, 0.3461, 0.0486], ["Sb", 0.8768, 0.133, 0.0482], ["Sb", 0.6274, 0.8839, 0.038], ["Sb", 0.8616, 0.6174, 0.0432], ["Ga", 0.9349, 0.2874, 0.9947], ["Ga", 0.2391, 0.958, 0.9962], ["Ga", 0.0132, 0.7111, 0.9976], ["Ga", 0.2873, 0.4756, 0.0028], ["Ga", 0.4669, 0.2583, 0.9916], ["Ga", 0.7668, 0.0186, 0.9949], ["Ga", 0.4613, 0.7738, 0.0031], ["Ga", 0.726, 0.4771, 0.0067], ["Ti", 0.9153, 0.7269, 0.6624], ["O", 0.1132, 0.2257, 0.7475], ["Ti", 0.6336, 0.4406, 0.7797], ["O", 0.1691, 0.634, 0.8244], ["Ti", 0.5812, 0.8797, 0.7797], ["O", 0.8621, 0.9505, 0.8207], ["O", 0.1147, 0.6192, 0.4841], ["O", 0.1232, 0.9714, 0.9605], ["Ti", 0.8429, 0.2185, 0.6387], ["O", 0.8345, 0.8157, 0.4939], ["O", 0.8322, 0.4648, 0.5684], ["O", 0.7834, 0.1453, 0.8959], ["O", 0.7044, 0.9569, 0.7562], ["O", 0.6384, 0.1581, 0.4888], ["O", 0.0307, 0.4266, 0.572], ["O", 0.6216, 0.3978, 0.5515], ["O", 0.7731, 0.2765, 0.6892], ["O", 0.6488, 0.4776, 0.6421], ["O", 0.9278, 0.5819, 0.8514], ["O", 0.6858, 0.4594, 0.8704], ["Ti", 0.7737, 0.4112, 0.9191], ["Ti", 0.3021, 0.9878, 0.8079], ["Ti", 0.3447, 0.4499, 0.6957], ["O", 0.5957, 0.1622, 0.7276], ["Ti", 0.3791, 0.32, 0.8124], ["O", 0.0725, 0.6719, 0.8898], ["O", 0.0895, 0.8802, 0.8861], ["Ti", 0.2788, 0.2203, 0.5696], ["O", 0.6439, 0.9652, 0.9193], ["O", 0.5186, 0.2006, 0.553], ["O", 0.2662, 0.7345, 0.9068], ["O", 0.9868, 0.2355, 0.6617], ["O", 0.1501, 0.4859, 0.893], ["O", 0.3087, 0.5529, 0.9541], ["O", 0.0522, 0.0488, 0.692], ["O", 0.7653, 0.7646, 0.7853], ["O", 0.7129, 0.2667, 0.598], ["O", 0.004, 0.0341, 0.6146], ["O", 0.4745, 0.8046, 0.8752], ["Ti", 0.7134, 0.2407, 0.7409], ["O", 0.7904, 0.2837, 0.5151], ["Ti", 0.4782, 0.5358, 0.953], ["O", 0.282, 0.8457, 0.8322], ["O", 0.9682, 0.033, 0.8908], ["O", 0.2153, 0.0108, 0.6464], ["Ti", 0.905, 0.8669, 0.5357], ["O", 0.0155, 0.2367, 0.5198], ["O", 0.55, 0.102, 0.8741], ["O", 0.1507, 0.0898, 0.4775], ["O", 0.2287, 0.3818, 0.7173], ["O", 0.633, 0.3841, 0.7263], ["Ti", 0.941, 0.9663, 0.6596], ["O", 0.8416, 0.403, 0.639], ["O", 0.0469, 0.2183, 0.8646], ["Ti", 0.7368, 0.8768, 0.7068], ["Ti", 0.7856, 0.6346, 0.7531], ["O", 0.6444, 0.6416, 0.4784], ["O", 0.4827, 0.4854, 0.903], ["O", 0.5782, 0.8153, 0.7248], ["O", 0.3516, 0.8626, 0.9769], ["Ti", 0.2881, 0.5934, 0.7818], ["O", 0.793, 0.7326, 0.7057], ["O", 0.4394, 0.338, 0.6874], ["Ti", 0.9293, 0.3587, 0.5345], ["O", 0.2391, 0.0228, 0.7594], ["Ti", 0.1824, 0.1708, 0.8561], ["O", 0.8199, 0.0815, 0.6472], ["O", 0.8837, 0.9718, 0.9654], ["O", 0.6836, 0.1271, 0.9725], ["O", 0.4735, 0.1856, 0.9423], ["O", 0.6407, 0.3065, 0.913], ["O", 0.7117, 0.6947, 0.8582], ["O", 0.347, 0.0969, 0.8384], ["Ti", 0.1086, 0.0797, 0.7439], ["O", 0.4309, 0.2853, 0.8649], ["Ti", 0.6987, 0.9058, 0.6137], ["O", 0.8726, 0.3421, 0.8944], ["O", 0.013, 0.8365, 0.6564], ["O", 0.7038, 0.315, 0.7898], ["Ti", 0.7094, 0.4202, 0.5969], ["Ti", 0.1857, 0.6012, 0.9268], ["O", 0.374, 0.6202, 0.8312], ["O", 0.9263, 0.6232, 0.7691], ["Ti", 0.5541, 0.9519, 0.8803], ["O", 0.4196, 0.4049, 0.9838], ["O", 0.0595, 0.8308, 0.8158], ["O", 0.6179, 0.5211, 0.9693], ["O", 0.4131, 0.2437, 0.7682], ["O", 0.409, 0.9741, 0.9083], ["O", 0.2953, 0.4367, 0.792], ["O", 0.073, 0.4337, 0.8077], ["Ti", 0.3845, 0.8096, 0.9218], ["O", 0.3679, 0.098, 0.5946], ["O", 0.9121, 0.6323, 0.6196], ["O", 0.1516, 0.0336, 0.8344], ["O", 0.9116, 0.2176, 0.5849], ["Ti", 0.9399, 0.488, 0.6103], ["O", 0.945, 0.4441, 0.4935], ["Ti", 0.4944, 0.06, 0.5623], ["Ti", 0.9237, 0.6864, 0.9045], ["Ti", 0.5299, 0.8138, 0.6639], ["O", 0.3585, 0.7212, 0.7661], ["O", 0.2398, 0.763, 0.5167], ["Ti", 0.3561, 0.0279, 0.646], ["O", 0.7469, 0.5323, 0.7982], ["O", 0.291, 0.5049, 0.6485], ["O", 0.8205, 0.3851, 0.9747], ["O", 0.5179, 0.4135, 0.8156], ["O", 0.0301, 0.4086, 0.7292], ["O", 0.6116, 0.788, 0.6178], ["Ti", 0.0066, 0.1339, 0.5576], ["Ti", 0.7718, 0.8223, 0.8351], ["O", 0.6442, 0.906, 0.8339], ["O", 0.6385, 0.9336, 0.6693], ["O", 0.6095, 0.011, 0.5905], ["O", 0.2584, 0.1691, 0.9036], ["Ti", 0.1123, 0.1188, 0.6431], ["O", 0.9682, 0.0071, 0.5221], ["Ti", 0.6547, 0.139, 0.9196], ["O", 0.8179, 0.864, 0.6517], ["O", 0.4817, 0.9972, 0.5147], ["Ti", 0.7757, 0.568, 0.8525], ["O", 0.1911, 0.2365, 0.6607], ["O", 0.4701, 0.7028, 0.9513], ["O", 0.007, 0.0287, 0.7784], ["Ti", 0.1947, 0.4733, 0.6087], ["O", 0.1014, 0.6109, 0.9706], ["O", 0.0159, 0.7702, 0.5469], ["Ti", 0.4013, 0.1292, 0.8979], ["Ti", 0.0243, 0.5599, 0.7358], ["O", 0.5453, 0.7397, 0.7948], ["Ti", 0.4965, 0.669, 0.7372], ["Ti", 0.0885, 0.3308, 0.6841], ["Ti", 0.1324, 0.6834, 0.5364], ["O", 0.8253, 0.5666, 0.9153], ["O", 0.1784, 0.5941, 0.5781], ["O", 0.4169, 0.8949, 0.646], ["O", 0.8137, 0.5199, 0.7134], ["O", 0.4488, 0.933, 0.7931], ["O", 0.2275, 0.2681, 0.8155], ["O", 0.2887, 0.2295, 0.5181], ["O", 0.3969, 0.1059, 0.6895], ["Ti", 0.7328, 0.4292, 0.6849], ["O", 0.6183, 0.5882, 0.7455], ["O", 0.3976, 0.5411, 0.7362], ["Ti", 0.0756, 0.5367, 0.8488], ["O", 0.1445, 0.1599, 0.5833], ["O", 0.1664, 0.5791, 0.7494], ["O", 0.8049, 0.8887, 0.5741], ["Ti", 0.1511, 0.7779, 0.8532], ["O", 0.478, 0.6846, 0.6825], ["Ti", 0.9995, 0.9352, 0.9353], ["Ti", 0.9304, 0.1887, 0.8996], ["Ti", 0.5506, 0.3789, 0.8756], ["O", 0.8738, 0.949, 0.7164], ["Ti", 0.1586, 0.3623, 0.7722], ["Ti", 0.8528, 0.0124, 0.7675], ["Ti", 0.6542, 0.2584, 0.5442], ["Ti", 0.4605, 0.2154, 0.7171], ["O", 0.2674, 0.3591, 0.5861], ["O", 0.9718, 0.2115, 0.9496], ["O", 0.8228, 0.1504, 0.7593], ["O", 0.0054, 0.6416, 0.692], ["O", 0.8813, 0.8028, 0.8767], ["O", 0.0748, 0.4433, 0.6459], ["Ti", 0.4143, 0.754, 0.8236], ["O", 0.9639, 0.7739, 0.9493], ["Ti", 0.0149, 0.9581, 0.8407]]}, "definitions": "The barrier for holes is the channel's valence edge less the insulator's, and that for electrons is the insulator's conduction edge less the channel's. By our own rule, the glass's valence edge passes over one filled level for every 20 anions, which in oxides usually puts it 0.2 to 0.7 eV under the highest, and with nitrogen can put it further. Its conduction edge passes over up to as many empty levels that are spread over fewer than ten atoms.", "run_times": ["r²SCAN and HSE06 on the channel's crystal in our DFT code (8 atoms): 64 s on 16 vCPUs (AMD EPYC).", "melt, quench and vibrations of the glass with PET-MAD, 6 runs (105 atoms): 1,273 to 3,228 s each on 4 vCPUs (AMD EPYC, Intel Xeon).", "r²SCAN relaxation of the glass in our DFT code, 6 runs (105 atoms): 143 to 1,404 s each on 16 vCPUs (AMD EPYC, Intel Xeon).", "levels of the glass in our DFT code, once with HSE06 and twice with dielectric-dependent PBE0, 6 runs (105 atoms): 282 to 732 s each on 16 vCPUs (AMD EPYC).", "melt and quench of the insulator on the channel with PET-MAD, 10 runs (256 atoms): 1,123 to 1,910 s each on 16 vCPUs (AMD EPYC).", "r²SCAN relaxation of the stack in our DFT code, 10 runs (256 atoms): 368 to 821 s each on 16 vCPUs (AMD EPYC, Intel Xeon)."]}